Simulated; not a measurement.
{"material": "amorphous B₆₀Si₄₀ oxynitride with 15% N", "nominal_atomic_percent": {"B": 23.24, "N": 9.19, "O": 52.07, "Si": 15.5}, "how_its_cells_were_made": "The learned potential PET-MAD-S 1.6 cooled 6 melts of about 98 atoms (starting temperature 4000 to 4500 K) at 110 to 120 K/ps, with its pressure corrected to DFT's, to 45% of their starting temperature, and then to 300 K in a few ps. VASP, in r²SCAN+rVV10 without spin, then relaxed each glass's atoms and volume at 0 K. Springs kept the hot anions from pairing. So fast a quench leaves more disorder than a real glass has, and the composition may really crystallise or unmix.", "caution": "Some of these results are doubtful; see the notes after them.", "cell": "Number 3 of 6. One cell's values scatter about the glass's.", "atoms_in_the_cell": {"B": 23, "N": 9, "O": 53, "Si": 16}, "structure": {"method": "A learned potential's quench, last relaxed in r²SCAN+rVV10 by our DFT code.", "cubic_cell_side_angstrom": 10.981, "positions_angstrom": {"B": [[6.63, 7.1, 2.11], [2.55, 2.26, 5.05], [7.76, 4.4, 6.17], [9.88, 8.33, 7.93], [8.86, 2.18, 0.21], [8.81, 3.38, 4.18], [7.94, 9.8, 10.82], [4.2, 4.38, 2.59], [3.41, 5.37, 9.56], [1.03, 0.85, 3.54], [9.51, 9.07, 1.56], [9.61, 1.19, 3.89], [2.89, 0.8, 10.44], [0.38, 4.85, 0.21], [2.52, 7.85, 2.43], [1.86, 3.92, 1.95], [4.55, 1.59, 8.46], [8.03, 9.84, 3.39], [6.01, 8.04, 10.95], [1.28, 8.53, 9.07], [6.83, 1.98, 1.61], [4.65, 1.51, 5.95], [0.01, 4.13, 3.78]], "N": [[5.9, 2.12, 8.61], [3.49, 7.7, 3.48], [6.08, 6.84, 0.77], [8.56, 1.98, 4.37], [7.24, 10.66, 3.97], [6.08, 1.61, 5.75], [0.12, 8.31, 8.63], [10.64, 0.55, 3.45], [8.85, 8.89, 2.84]], "O": [[1.01, 4.92, 7.39], [3.93, 5.51, 10.81], [9.25, 9.51, 7.58], [8.37, 7.43, 5.06], [9.8, 3.72, 3.27], [4.71, 6.73, 5.67], [9.21, 7.19, 7.56], [6.01, 2.04, 0.51], [2.51, 8.7, 9.5], [2.2, 6.02, 5.31], [3.2, 3.64, 2.02], [8.14, 2.57, 10.08], [2.0, 0.38, 2.68], [7.75, 6.47, 2.58], [10.28, 0.45, 8.98], [4.41, 10.17, 2.74], [8.1, 0.83, 7.46], [4.21, 8.63, 7.51], [6.67, 8.03, 6.94], [7.79, 3.32, 6.99], [2.75, 4.24, 9.21], [0.07, 4.43, 5.11], [3.49, 0.13, 0.49], [2.42, 8.97, 1.66], [6.21, 4.36, 10.31], [3.76, 1.62, 4.91], [8.12, 4.36, 4.84], [1.18, 4.2, 3.08], [5.08, 9.22, 5.11], [7.39, 5.58, 6.7], [10.27, 6.7, 3.36], [5.35, 4.58, 1.87], [2.49, 3.43, 5.77], [1.52, 0.85, 10.42], [7.87, 10.44, 9.63], [6.93, 9.0, 0.29], [6.31, 1.93, 2.88], [5.09, 8.24, 9.96], [10.6, 5.62, 1.02], [1.65, 6.82, 2.17], [10.21, 2.01, 0.09], [6.08, 8.05, 2.93], [1.41, 1.78, 4.5], [9.07, 9.95, 0.61], [4.1, 1.31, 7.2], [0.29, 5.03, 9.86], [0.63, 2.67, 8.8], [1.3, 3.95, 0.7], [4.08, 4.99, 3.8], [3.7, 1.38, 9.5], [8.21, 1.97, 1.41], [10.55, 8.25, 1.24], [3.53, 6.42, 8.68]], "Si": [[0.05, 6.86, 1.94], [8.78, 7.3, 3.54], [1.47, 4.69, 5.87], [3.88, 7.98, 8.94], [6.97, 1.95, 7.22], [7.93, 7.09, 6.58], [5.18, 8.15, 6.31], [5.43, 5.29, 0.42], [8.91, 10.82, 8.43], [6.51, 2.76, 10.1], [4.8, 8.84, 3.55], [0.17, 1.51, 9.83], [6.95, 1.29, 4.26], [1.18, 4.18, 8.79], [3.04, 10.46, 1.89], [3.59, 6.33, 4.56]]}}, "density": {"method": "The volume that VASP's r²SCAN+rVV10 gave after the learned potential's quench.", "known_error": "It was 4% from the measured density (root mean square) in 45 oxide glasses and dense films.", "g_per_cm3": 2.1}, "thermal_conductivity": {"method": "Calculated by the harmonic theory of Allen and Feldman, in r²SCAN+rVV10 without spin, by our plane-wave PAW DFT code. That relaxed the cell's atoms again at its volume, to 0.003 eV/Å, and found its force constants by perturbation theory, at 500 eV and Γ. They were interpolated to 4×4×4 wavevectors, with the long-ranged forces of the Born charges. A mode's diffusivity sums its couplings to the others by the heat flux, and we gave that sum's delta function a Gaussian's standard deviation of 1.8 meV, which is four spacings of the lower half of the modes. The modes have Bose–Einstein statistics, and the structure is frozen at every temperature. Anharmonicity, the long free paths of sound waves, any electrons' heat and a film's interfaces are left out.", "known_error": "It usually reads low, and it failed its check on films. For about 55 bulk oxide glasses at room temperature, it gave a median 0.8 of the measured value, and 0.65 to 1.1 for eight in ten. About a quarter of those were measured as diffusivities, which we multiplied by our own heat capacities. For 19 oxide and nitride films the median was 0.8 too, but that range was 0.5 to 1.6, and it predicted the changes between one laboratory's films no better than assuming none. In–Zn and In–Ga–Zn oxides read 0.45 to 0.75, and no oxide of Hf or Zr could be checked. Other temperatures are nearly unchecked, and the cold values can be much lower still, as Si₃N₄'s was at 100 K.", "at_300_k_w_per_m_k": 0.759, "along_x_y_and_z_at_300_k_w_per_m_k": [0.818, 0.599, 0.859], "by_temperature_w_per_m_k": {"100 K": 0.363, "150 K": 0.506, "200 K": 0.613, "250 K": 0.695, "300 K": 0.759, "400 K": 0.853, "500 K": 0.918, "600 K": 0.963}}, "dielectric_response": {"method": "Perturbation theory in r²SCAN+rVV10 by our DFT code, on a shifted 2×2×2 mesh, with the ions' part from the harmonic modes at Γ. One soft mode can dominate that part in a cell.", "known_error": "These weren't themselves checked against measurements. In 356 oxide cells both constants were a median 2% above those of a method in VASP, whose static constant erred by about 25% against measured oxides. That one was 1.6 to 1.8 times too high for five of nine films with much La or Zr, and only 0.4 to 0.6 of the four highest measured constants, those of Nb₂O₅, SrTa₂O₆, LaLuO₃ and a bismuth borate.", "electronic_dielectric_constant": 2.34, "static_dielectric_constant": 3.9, "mean_born_charges_e": {"B": 2.16, "N": -1.87, "O": -1.62, "Si": 3.3}}, "notes_on_the_results": {"caution": ["In this cell, as last relaxed in r²SCAN+rVV10 by our DFT code, boron has only two neighbours within 2 Å at 3 of 23 sites. The learned potential's fast quench often leaves such atoms, which a real glass needn't have. In r²SCAN+rVV10, cells with them typically have a harmonic mode at 1,800 to 2,100 cm⁻¹, which cells without them lack."]}, "run_times": ["r²SCAN+rVV10 relaxation, perturbation theory with a field and Allen–Feldman sums in our DFT code (101 atoms): 394 s on 16 vCPUs (AMD EPYC)."]}